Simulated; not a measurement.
{"formula": "Bi2Fe4O9", "space_group": "Pbam", "property": "shifts of the vibrations at Γ with pressure", "method": {"name": "harmonic modes at Γ, from force constants by displacements in r²SCAN+U, in cells with 2% less and more volume, with the shape and atoms relaxed, in the same magnetic order", "program": "The DFT code, with our own scripts for the modes and their slopes", "known_error": "We haven't tested a magnet's slopes against measurement, but in 14 insulators without moments, half of 62 measured slopes, all under 10 cm⁻¹ per GPa, were met within 0.4."}, "notes": ["A Grüneisen parameter is −d ln ν/d ln V, and a slope is that times the frequency over the bulk modulus, both at zero pressure and 0 K.", "Under 50 cm⁻¹ neither a Grüneisen parameter nor a slope counts as a value, since a small error in the forces can change them much.", "In our tests, two codes' Grüneisen parameters differed by up to 0.15 for lines above 170 cm⁻¹, and mostly by up to 0.4 for those from 90 to 150, and none under 90 was compared. For a line near 90 cm⁻¹ that pressure softens fast, they were −5.9 and −4.4.", "Polar modes are taken at their transverse frequencies.", "The magnetic order lowers the symmetry, and so splits some lines. Their means are given.", "The vibrations are calculated without spin–orbit coupling, which can shift them with such heavy atoms.", "The remaining notes are on the crystal's structure and ground state.", "A non-collinear magnetic order, of which none was calculated, may be lower.", "In our tests on oxides, the gap in r²SCAN with a U missed measured ones by 0.5 eV on average, and was about as often too wide as too narrow.", "r²SCAN+U can choose the wrong magnetic order, or give one to a crystal that really has none."], "caution": "The crystal's structure or ground state is in some doubt; see the notes after the results.", "values": {"highest_mode_slope_cm-1_per_GPa": 5.4, "highest_mode_gruneisen_parameter": 0.57, "least_gruneisen_parameter_of_modes_from_50_cm-1": -2.6, "modes": [{"frequency_cm-1": 45, "symmetry": "Au", "allowed_in": "neither Raman nor infrared", "gruneisen_parameter": null, "slope_cm-1_per_GPa": null, "kinetic_energy_and_motion": "Bi 62%, O 26%"}, {"frequency_cm-1": 60, "symmetry": "B3g", "allowed_in": "Raman", "gruneisen_parameter": -1.2, "slope_cm-1_per_GPa": -0.8, "kinetic_energy_and_motion": "Bi 86%"}, {"frequency_cm-1": 64, "symmetry": "B2g", "allowed_in": "Raman", "gruneisen_parameter": 0.1, "slope_cm-1_per_GPa": 0.1, "kinetic_energy_and_motion": "Bi 88%"}, {"frequency_cm-1": 67, "symmetry": "B2u", "allowed_in": "infrared", "gruneisen_parameter": 0.5, "slope_cm-1_per_GPa": 0.4, "kinetic_energy_and_motion": "Bi 75%"}, {"frequency_cm-1": 83, "symmetry": "Ag", "allowed_in": "Raman", "gruneisen_parameter": 1.4, "slope_cm-1_per_GPa": 1.3, "kinetic_energy_and_motion": "Bi 89%"}, {"frequency_cm-1": 90, "symmetry": "B3u", "allowed_in": "infrared", "gruneisen_parameter": 0.8, "slope_cm-1_per_GPa": 0.8, "kinetic_energy_and_motion": "Bi 73%"}, {"frequency_cm-1": 90, "symmetry": "Ag", "allowed_in": "Raman", "gruneisen_parameter": 0.7, "slope_cm-1_per_GPa": 0.7, "kinetic_energy_and_motion": "Bi 97%"}, {"frequency_cm-1": 92, "symmetry": "B1g", "allowed_in": "Raman", "gruneisen_parameter": 0.4, "slope_cm-1_per_GPa": 0.4, "kinetic_energy_and_motion": "Bi 80%, O 17%"}, {"frequency_cm-1": 110, "symmetry": "B2u", "allowed_in": "infrared", "gruneisen_parameter": -0.5, "slope_cm-1_per_GPa": -0.6, "kinetic_energy_and_motion": "Fe 50%, O 41%"}, {"frequency_cm-1": 113, "symmetry": "B1g", "allowed_in": "Raman", "gruneisen_parameter": 0.6, "slope_cm-1_per_GPa": 0.8, "kinetic_energy_and_motion": "Bi 90%"}, {"frequency_cm-1": 116, "symmetry": "B1u", "allowed_in": "infrared", "gruneisen_parameter": -0.4, "slope_cm-1_per_GPa": -0.5, "kinetic_energy_and_motion": "O 45%, Fe 38%, Bi 16%"}, {"frequency_cm-1": 121, "symmetry": "B3u", "allowed_in": "infrared", "gruneisen_parameter": -0.6, "slope_cm-1_per_GPa": -0.8, "kinetic_energy_and_motion": "O 50%, Fe 30%, Bi 20%"}, {"frequency_cm-1": 122, "symmetry": "B1u", "allowed_in": "infrared", "gruneisen_parameter": -2.6, "slope_cm-1_per_GPa": -3.6, "kinetic_energy_and_motion": "O 70%, Bi 21%"}, {"frequency_cm-1": 128, "symmetry": "Au", "allowed_in": "neither Raman nor infrared", "gruneisen_parameter": -0.1, "slope_cm-1_per_GPa": -0.1, "kinetic_energy_and_motion": "Fe 57%, O 43%"}, {"frequency_cm-1": 129, "symmetry": "B3g", "allowed_in": "Raman", "gruneisen_parameter": -0.6, "slope_cm-1_per_GPa": -0.8, "kinetic_energy_and_motion": "O 52%, Fe 45%"}, {"frequency_cm-1": 130, "symmetry": "B2u", "allowed_in": "infrared", "gruneisen_parameter": 0.5, "slope_cm-1_per_GPa": 0.7, "kinetic_energy_and_motion": "Bi 42%, Fe 37%, O 21%"}, {"frequency_cm-1": 138, "symmetry": "Au", "allowed_in": "neither Raman nor infrared", "gruneisen_parameter": -1.1, "slope_cm-1_per_GPa": -1.7, "kinetic_energy_and_motion": "O 54%, Bi 29%, Fe 18%"}, {"frequency_cm-1": 145, "symmetry": "B3u", "allowed_in": "infrared", "gruneisen_parameter": 0.3, "slope_cm-1_per_GPa": 0.5, "kinetic_energy_and_motion": "Fe 56%, Bi 25%, O 19%"}, {"frequency_cm-1": 157, "symmetry": "B3u", "allowed_in": "infrared", "gruneisen_parameter": -1.1, "slope_cm-1_per_GPa": -1.9, "kinetic_energy_and_motion": "O 49%, Fe 45%"}, {"frequency_cm-1": 160, "symmetry": "B2g", "allowed_in": "Raman", "gruneisen_parameter": 0.2, "slope_cm-1_per_GPa": 0.4, "kinetic_energy_and_motion": "Fe 88%"}, {"frequency_cm-1": 172, "symmetry": "Au", "allowed_in": "neither Raman nor infrared", "gruneisen_parameter": -0.7, "slope_cm-1_per_GPa": -1.4, "kinetic_energy_and_motion": "O 66%, Fe 30%"}, {"frequency_cm-1": 172, "symmetry": "B2g", "allowed_in": "Raman", "gruneisen_parameter": 0.24, "slope_cm-1_per_GPa": 0.5, "kinetic_energy_and_motion": "O 52%, Fe 47%"}, {"frequency_cm-1": 184, "symmetry": "B3g", "allowed_in": "Raman", "gruneisen_parameter": 0.66, "slope_cm-1_per_GPa": 1.4, "kinetic_energy_and_motion": "Fe 86%"}, {"frequency_cm-1": 187, "symmetry": "B2u", "allowed_in": "infrared", "gruneisen_parameter": -0.54, "slope_cm-1_per_GPa": -1.1, "kinetic_energy_and_motion": "O 62%, Fe 37%"}, {"frequency_cm-1": 194, "symmetry": "B1u", "allowed_in": "infrared", "gruneisen_parameter": 0.08, "slope_cm-1_per_GPa": 0.2, "kinetic_energy_and_motion": "O 54%, Fe 44%"}, {"frequency_cm-1": 206, "symmetry": "B3g", "allowed_in": "Raman", "gruneisen_parameter": 0.18, "slope_cm-1_per_GPa": 0.4, "kinetic_energy_and_motion": "Fe 67%, O 30%"}, {"frequency_cm-1": 206, "symmetry": "B1g", "allowed_in": "Raman", "gruneisen_parameter": -0.43, "slope_cm-1_per_GPa": -1.0, "kinetic_energy_and_motion": "Fe 69%, O 22%"}, {"frequency_cm-1": 206, "symmetry": "B3u", "allowed_in": "infrared", "gruneisen_parameter": -0.08, "slope_cm-1_per_GPa": -0.2, "kinetic_energy_and_motion": "O 55%, Fe 37%"}, {"frequency_cm-1": 207, "symmetry": "B2g", "allowed_in": "Raman", "gruneisen_parameter": 0.39, "slope_cm-1_per_GPa": 0.9, "kinetic_energy_and_motion": "Fe 61%, O 37%"}, {"frequency_cm-1": 211, "symmetry": "Ag", "allowed_in": "Raman", "gruneisen_parameter": -0.09, "slope_cm-1_per_GPa": -0.2, "kinetic_energy_and_motion": "Fe 78%, O 21%"}, {"frequency_cm-1": 219, "symmetry": "B1g", "allowed_in": "Raman", "gruneisen_parameter": -0.17, "slope_cm-1_per_GPa": -0.4, "kinetic_energy_and_motion": "O 84%"}, {"frequency_cm-1": 222, "symmetry": "B2u", "allowed_in": "infrared", "gruneisen_parameter": -0.75, "slope_cm-1_per_GPa": -1.9, "kinetic_energy_and_motion": "O 70%, Fe 30%"}, {"frequency_cm-1": 227, "symmetry": "Ag", "allowed_in": "Raman", "gruneisen_parameter": -0.08, "slope_cm-1_per_GPa": -0.2, "kinetic_energy_and_motion": "O 83%"}, {"frequency_cm-1": 239, "symmetry": "B2u", "allowed_in": "infrared", "gruneisen_parameter": 1.01, "slope_cm-1_per_GPa": 2.8, "kinetic_energy_and_motion": "Fe 56%, O 36%"}, {"frequency_cm-1": 272, "symmetry": "Au", "allowed_in": "neither Raman nor infrared", "gruneisen_parameter": -0.08, "slope_cm-1_per_GPa": -0.3, "kinetic_energy_and_motion": "O 58%, Fe 40%"}, {"frequency_cm-1": 281, "symmetry": "Ag", "allowed_in": "Raman", "gruneisen_parameter": 0.4, "slope_cm-1_per_GPa": 1.3, "kinetic_energy_and_motion": "O 80%, Fe 18%"}, {"frequency_cm-1": 282, "symmetry": "B3u", "allowed_in": "infrared", "gruneisen_parameter": 0.78, "slope_cm-1_per_GPa": 2.5, "kinetic_energy_and_motion": "O 54%, Fe 41%"}, {"frequency_cm-1": 295, "symmetry": "B1u", "allowed_in": "infrared", "gruneisen_parameter": 0.23, "slope_cm-1_per_GPa": 0.8, "kinetic_energy_and_motion": "Fe 48%, O 47%"}, {"frequency_cm-1": 296, "symmetry": "B2g", "allowed_in": "Raman", "gruneisen_parameter": 1.21, "slope_cm-1_per_GPa": 4.1, "kinetic_energy_and_motion": "Fe 61%, O 33%"}, {"frequency_cm-1": 304, "symmetry": "B3u", "allowed_in": "infrared", "gruneisen_parameter": 0.42, "slope_cm-1_per_GPa": 1.4, "kinetic_energy_and_motion": "O 75%, Fe 21%"}, {"frequency_cm-1": 304, "symmetry": "B1g", "allowed_in": "Raman", "gruneisen_parameter": 0.62, "slope_cm-1_per_GPa": 2.2, "kinetic_energy_and_motion": "O 65%, Fe 32%"}, {"frequency_cm-1": 307, "symmetry": "B3g", "allowed_in": "Raman", "gruneisen_parameter": 0.66, "slope_cm-1_per_GPa": 2.3, "kinetic_energy_and_motion": "Fe 74%, O 21%"}, {"frequency_cm-1": 309, "symmetry": "B2u", "allowed_in": "infrared", "gruneisen_parameter": 0.42, "slope_cm-1_per_GPa": 1.5, "kinetic_energy_and_motion": "O 73%, Fe 26%"}, {"frequency_cm-1": 321, "symmetry": "Ag", "allowed_in": "Raman", "gruneisen_parameter": 0.43, "slope_cm-1_per_GPa": 1.6, "kinetic_energy_and_motion": "O 84%, Fe 16%"}, {"frequency_cm-1": 325, "symmetry": "B3g", "allowed_in": "Raman", "gruneisen_parameter": 1.34, "slope_cm-1_per_GPa": 5.0, "kinetic_energy_and_motion": "O 98%; stretches Fe–O"}, {"frequency_cm-1": 332, "symmetry": "Ag", "allowed_in": "Raman", "gruneisen_parameter": 0.72, "slope_cm-1_per_GPa": 2.8, "kinetic_energy_and_motion": "Fe 62%, O 35%"}, {"frequency_cm-1": 337, "symmetry": "B2g", "allowed_in": "Raman", "gruneisen_parameter": 1.26, "slope_cm-1_per_GPa": 4.9, "kinetic_energy_and_motion": "O 86%; stretches Fe–O"}, {"frequency_cm-1": 337, "symmetry": "B3u", "allowed_in": "infrared", "gruneisen_parameter": 0.58, "slope_cm-1_per_GPa": 2.2, "kinetic_energy_and_motion": "O 54%, Fe 45%"}, {"frequency_cm-1": 337, "symmetry": "B1u", "allowed_in": "infrared", "gruneisen_parameter": 1.46, "slope_cm-1_per_GPa": 5.7, "kinetic_energy_and_motion": "O 80%, Fe 20%; stretches Fe–O"}, {"frequency_cm-1": 340, "symmetry": "Au", "allowed_in": "neither Raman nor infrared", "gruneisen_parameter": 1.45, "slope_cm-1_per_GPa": 5.7, "kinetic_energy_and_motion": "O 77%, Fe 23%; stretches Fe–O"}, {"frequency_cm-1": 348, "symmetry": "B3u", "allowed_in": "infrared", "gruneisen_parameter": 0.82, "slope_cm-1_per_GPa": 3.3, "kinetic_energy_and_motion": "O 52%, Fe 44%"}, {"frequency_cm-1": 350, "symmetry": "B2u", "allowed_in": "infrared", "gruneisen_parameter": 1.21, "slope_cm-1_per_GPa": 4.9, "kinetic_energy_and_motion": "O 62%, Fe 33%"}, {"frequency_cm-1": 361, "symmetry": "B2u", "allowed_in": "infrared", "gruneisen_parameter": 0.75, "slope_cm-1_per_GPa": 3.1, "kinetic_energy_and_motion": "Fe 50%, O 49%"}, {"frequency_cm-1": 364, "symmetry": "B1g", "allowed_in": "Raman", "gruneisen_parameter": 0.3, "slope_cm-1_per_GPa": 1.2, "kinetic_energy_and_motion": "Fe 79%, O 19%"}, {"frequency_cm-1": 371, "symmetry": "Ag", "allowed_in": "Raman", "gruneisen_parameter": 0.55, "slope_cm-1_per_GPa": 2.3, "kinetic_energy_and_motion": "Fe 90%"}, {"frequency_cm-1": 373, "symmetry": "Au", "allowed_in": "neither Raman nor infrared", "gruneisen_parameter": 1.1, "slope_cm-1_per_GPa": 4.7, "kinetic_energy_and_motion": "O 90%; stretches Fe–O"}, {"frequency_cm-1": 377, "symmetry": "B1g", "allowed_in": "Raman", "gruneisen_parameter": 0.52, "slope_cm-1_per_GPa": 2.3, "kinetic_energy_and_motion": "Fe 81%, O 18%"}, {"frequency_cm-1": 392, "symmetry": "B3g", "allowed_in": "Raman", "gruneisen_parameter": 1.05, "slope_cm-1_per_GPa": 4.7, "kinetic_energy_and_motion": "O 94%; stretches Fe–O"}, {"frequency_cm-1": 393, "symmetry": "B2u", "allowed_in": "infrared", "gruneisen_parameter": 1.29, "slope_cm-1_per_GPa": 5.8, "kinetic_energy_and_motion": "O 94%"}, {"frequency_cm-1": 425, "symmetry": "B1u", "allowed_in": "infrared", "gruneisen_parameter": 1.33, "slope_cm-1_per_GPa": 6.5, "kinetic_energy_and_motion": "O 98%; stretches Fe–O"}, {"frequency_cm-1": 427, "symmetry": "B1g", "allowed_in": "Raman", "gruneisen_parameter": 1.16, "slope_cm-1_per_GPa": 5.7, "kinetic_energy_and_motion": "O 95%"}, {"frequency_cm-1": 429, "symmetry": "B2g", "allowed_in": "Raman", "gruneisen_parameter": 1.07, "slope_cm-1_per_GPa": 5.3, "kinetic_energy_and_motion": "O 90%; stretches Fe–O"}, {"frequency_cm-1": 431, "symmetry": "Ag", "allowed_in": "Raman", "gruneisen_parameter": 0.86, "slope_cm-1_per_GPa": 4.3, "kinetic_energy_and_motion": "O 92%; stretches Fe–O"}, {"frequency_cm-1": 448, "symmetry": "B2g", "allowed_in": "Raman", "gruneisen_parameter": 1.42, "slope_cm-1_per_GPa": 7.3, "kinetic_energy_and_motion": "O 96%; stretches Fe–O"}, {"frequency_cm-1": 468, "symmetry": "B3g", "allowed_in": "Raman", "gruneisen_parameter": 1.51, "slope_cm-1_per_GPa": 8.1, "kinetic_energy_and_motion": "O 97%; stretches Fe–O"}, {"frequency_cm-1": 479, "symmetry": "B3u", "allowed_in": "infrared", "gruneisen_parameter": 1.29, "slope_cm-1_per_GPa": 7.1, "kinetic_energy_and_motion": "O 90%; stretches Fe–O"}, {"frequency_cm-1": 516, "symmetry": "B3u", "allowed_in": "infrared", "gruneisen_parameter": 0.8, "slope_cm-1_per_GPa": 4.7, "kinetic_energy_and_motion": "O 95%"}, {"frequency_cm-1": 516, "symmetry": "B1g", "allowed_in": "Raman", "gruneisen_parameter": 0.67, "slope_cm-1_per_GPa": 4.0, "kinetic_energy_and_motion": "O 96%"}, {"frequency_cm-1": 531, "symmetry": "B1u", "allowed_in": "infrared", "gruneisen_parameter": 0.77, "slope_cm-1_per_GPa": 4.7, "kinetic_energy_and_motion": "O 98%; stretches Fe–O"}, {"frequency_cm-1": 532, "symmetry": "B2u", "allowed_in": "infrared", "gruneisen_parameter": 1.08, "slope_cm-1_per_GPa": 6.6, "kinetic_energy_and_motion": "O 90%; stretches Fe–O"}, {"frequency_cm-1": 534, "symmetry": "Au", "allowed_in": "neither Raman nor infrared", "gruneisen_parameter": 0.96, "slope_cm-1_per_GPa": 5.9, "kinetic_energy_and_motion": "O 95%; stretches Fe–O"}, {"frequency_cm-1": 537, "symmetry": "B1g", "allowed_in": "Raman", "gruneisen_parameter": 0.92, "slope_cm-1_per_GPa": 5.7, "kinetic_energy_and_motion": "O 95%; stretches Fe–O"}, {"frequency_cm-1": 545, "symmetry": "Ag", "allowed_in": "Raman", "gruneisen_parameter": 0.97, "slope_cm-1_per_GPa": 6.1, "kinetic_energy_and_motion": "O 95%; stretches Fe–O"}, {"frequency_cm-1": 563, "symmetry": "B3g", "allowed_in": "Raman", "gruneisen_parameter": 1.1, "slope_cm-1_per_GPa": 7.1, "kinetic_energy_and_motion": "O 88%; stretches Fe–O"}, {"frequency_cm-1": 570, "symmetry": "B2g", "allowed_in": "Raman", "gruneisen_parameter": 1.1, "slope_cm-1_per_GPa": 7.2, "kinetic_energy_and_motion": "O 91%; stretches Fe–O"}, {"frequency_cm-1": 575, "symmetry": "B1u", "allowed_in": "infrared", "gruneisen_parameter": 1.08, "slope_cm-1_per_GPa": 7.1, "kinetic_energy_and_motion": "O 89%; stretches Fe–O"}, {"frequency_cm-1": 585, "symmetry": "Au", "allowed_in": "neither Raman nor infrared", "gruneisen_parameter": 1.02, "slope_cm-1_per_GPa": 6.8, "kinetic_energy_and_motion": "O 93%; stretches Fe–O"}, {"frequency_cm-1": 610, "symmetry": "B2u", "allowed_in": "infrared", "gruneisen_parameter": 0.88, "slope_cm-1_per_GPa": 6.2, "kinetic_energy_and_motion": "O 89%; stretches Fe–O"}, {"frequency_cm-1": 626, "symmetry": "B3u", "allowed_in": "infrared", "gruneisen_parameter": 1.23, "slope_cm-1_per_GPa": 8.8, "kinetic_energy_and_motion": "O 87%; stretches Fe–O"}, {"frequency_cm-1": 642, "symmetry": "B2u", "allowed_in": "infrared", "gruneisen_parameter": 1.12, "slope_cm-1_per_GPa": 8.2, "kinetic_energy_and_motion": "O 91%; stretches Fe–O"}, {"frequency_cm-1": 649, "symmetry": "B3u", "allowed_in": "infrared", "gruneisen_parameter": 0.77, "slope_cm-1_per_GPa": 5.7, "kinetic_energy_and_motion": "O 94%; stretches Fe–O"}, {"frequency_cm-1": 651, "symmetry": "Ag", "allowed_in": "Raman", "gruneisen_parameter": 0.8, "slope_cm-1_per_GPa": 6.0, "kinetic_energy_and_motion": "O 93%; stretches Fe–O"}, {"frequency_cm-1": 675, "symmetry": "B1g", "allowed_in": "Raman", "gruneisen_parameter": 0.73, "slope_cm-1_per_GPa": 5.6, "kinetic_energy_and_motion": "O 92%; stretches Fe–O"}, {"frequency_cm-1": 728, "symmetry": "Ag", "allowed_in": "Raman", "gruneisen_parameter": 0.87, "slope_cm-1_per_GPa": 7.2, "kinetic_energy_and_motion": "O 94%; stretches Fe–O"}, {"frequency_cm-1": 745, "symmetry": "B1g", "allowed_in": "Raman", "gruneisen_parameter": 0.85, "slope_cm-1_per_GPa": 7.3, "kinetic_energy_and_motion": "O 93%; stretches Fe–O"}, {"frequency_cm-1": 817, "symmetry": "B2u", "allowed_in": "infrared", "gruneisen_parameter": 0.54, "slope_cm-1_per_GPa": 5.1, "kinetic_energy_and_motion": "O 92%; stretches Fe–O"}, {"frequency_cm-1": 821, "symmetry": "B3u", "allowed_in": "infrared", "gruneisen_parameter": 0.57, "slope_cm-1_per_GPa": 5.4, "kinetic_energy_and_motion": "O 92%; stretches Fe–O"}], "bulk_modulus_GPa": 87, "percent_change_of_axes_for_1_percent_of_volume": {"a": 0.51, "b": 0.27, "c": 0.22}}, "measured": ["Measured: bulk modulus 74 GPa (X-ray diffraction in a diamond anvil cell)."], "structure": {"cell": {"a": 8.036, "b": 8.462, "c": 6.036}, "sites": [["Bi", "4g", 0.1796, 0.3245, 0], ["Fe", "4e", 0, 0, 0.2592], ["Fe", "4h", 0.1474, 0.6638, 0.5], ["O", "2d", 0, 0.5, 0.5], ["O", "4g", 0.1503, 0.0692, 0], ["O", "4h", 0.134, 0.0931, 0.5], ["O", "8i", 0.1304, 0.7938, 0.2415]], "relaxed_in": "r²SCAN+U (U = 2.5 eV on Fe)", "starting_structure": "a measured one from the Crystallography Open Database"}, "ground_state": {"method": "r²SCAN+U", "program": "dft", "energy_above_hull_meV_per_atom": 0, "magnetic_order": "antiferromagnetic"}, "notes_on_the_results": {"notes": ["A separate calculation of its harmonic spectrum, by frozen waves, found no imaginary mode at its own wavevectors.", "The remaining notes are on the crystal's structure and ground state.", "In its magnetic order, a distortion shifts atoms by up to 0.01 Å, which is averaged out in the structure that is given."]}, "run_times": {"this_property": ["r²SCAN+U relaxation in a fixed cell, 6 runs (60 atoms, 54 k-points, spin-polarised): from 2.9 min (3 steps) to 5.6 min (5 steps) on 16 vCPUs (AMD EPYC), summing to 24 min.", "r²SCAN+U finite-difference Γ-point phonons with their ground state, 3 runs (60 atoms, 24 k-points, spin-polarised): 4.2 to 4.7 h each on 16 vCPUs (AMD EPYC), summing to 14 h.", "Together these used 224 vCPU-hours."]}}